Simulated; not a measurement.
{"formula": "Sr2AmO4", "space_group": "Pbam", "property": "orbital make-up of the electronic states", "method": {"name": "r²SCAN, with Löwdin's projections of the states", "program": "our DFT code", "known_error": "In our tests on 61 crystals, our DFT code and VASP agreed within 0.05 eV on a centre and 1 point on a share nine times in ten, but another choice of orbitals often changes a share by 10 to 60% of itself, and typically moves a centre by 0.1 eV, or by 0.3 for an early metal's d and 0.7 for a metal's p."}, "notes": ["Our DFT code projects the states on free atoms' orbitals, made orthogonal by Löwdin's method, and our own script averages over energy, so counts and shares are approximate.", "A shell's centre is the mean energy of the middle 80% of its filled states, over all its element's atoms, and its marks are the means around their 10% and 90% points. Its count includes its share of the bonds, so a formally empty shell has one too.", "What a shell has below the lowest energy that is counted, as in the 2s bands of N, O and F, is left out, so its count can be short.", "Energies are from the valence-band top, and states are counted down to −12 eV. A shell may have gaps between its marks, so its centre is a mean and needn't be a level. Weight in a distant band can pull a mark far out, and the centre too.", "In reality the 5f states of Am are much changed by spin–orbit coupling and by correlation, which are left out, so their figures are only a rough guide.", "The shares of the highest filled and the lowest empty state are means over any states that are degenerate with them. Those within 0.3 eV can differ, since a flatter band nearby can outweigh that state.", "The rest of the states lies in shells that aren't named, such as most elements' outer s, or in no orbital, as between the atoms. Most metals' empty p shells aren't projected on, so their neighbours' counts and shares take in part of that weight.", "The empty d shell of Sr is projected on for the shares, and not for the counts.", "The d shells of Sr and Am are wide enough to take in part of the neighbours' states, so their weight in the filled states can be too high.", "The remaining notes are on the crystal's structure and ground state.", "Nearly all the compounds of Am from which the hull is built are copies of like elements' compounds, so a missing competing phase is likelier than usual.", "A partly filled 5f shell has several states in r²SCAN, and a calculation can end in one that is up to 0.1 eV per atom above the lowest, with another gap and another ranking of the magnetic orders. In our tests against measurement, r²SCAN bound trivalent americium too weakly, by about 0.8 eV for each Am atom, and tetravalent by 0.4. So it can make americium divalent where it really isn't.", "r²SCAN puts the filled 5f levels of americium too high and the empty ones too low, so the real gap may be much wider than r²SCAN's, as it was by 1.5 to 2 eV in our tests of three dioxides.", "With spin–orbit coupling a gap in r²SCAN is usually too narrow, so it needn't be nearer the real one than the gap without.", "r²SCAN can choose the wrong magnetic order, or give one to a crystal that really has none."], "caution": "The crystal's structure or ground state is in some doubt; see the notes after the results.", "values": {"filled_shells": {"Am 6d": {"electrons_per_atom": 1.4, "centre_eV": -3.46, "lower_mark_eV": -4.1, "upper_mark_eV": -2.5}, "Am 5f": {"electrons_per_atom": 5.9, "centre_eV": -1.16, "lower_mark_eV": -2.9, "upper_mark_eV": -0.3}, "O 2p": {"electrons_per_atom": 5.0, "centre_eV": -2.78, "lower_mark_eV": -3.8, "upper_mark_eV": -1.7}}, "shares_within_0.3_eV_of_the_valence_band_top_percent": {"Am 5f": 66, "O 2p": 28, "Sr 4d": 2, "Am 6d": 1, "the rest": 3}, "shares_within_0.3_eV_of_the_conduction_band_bottom_percent": {"Am 5f": 76, "O 2p": 18, "Sr 4d": 3, "the rest": 3}, "shares_of_the_highest_filled_state_percent": {"Am 5f": 64, "O 2p": 32, "Sr 4d": 2, "the rest": 2}, "shares_of_the_lowest_empty_state_percent": {"Am 5f": 78, "O 2p": 13, "Sr 4d": 7, "the rest": 2}}, "structure": {"cell": {"a": 6.102, "b": 10.221, "c": 3.609}, "sites": [["Sr", "4g", 0.0658, 0.3201, 0], ["Am", "2b", 0, 0, 0.5], ["O", "4g", 0.2221, 0.0459, 0], ["O", "4h", 0.141, 0.8072, 0.5]], "relaxed_in": "r²SCAN", "starting_structure": "a guess, made by putting other elements into another crystal's structure, with its cell estimated from like compounds, by learned potentials and a fit to DFT's volumes"}, "ground_state": {"method": "r²SCAN", "program": "our DFT code", "energy_above_hull_meV_per_atom": 0, "magnetic_order": "antiferromagnetic"}, "notes_on_the_results": {"notes": ["The remaining notes are on the crystal's structure and ground state.", "The ground state's moments on americium are the spins alone, without the orbital moments that spin–orbit coupling brings. The real moments on americium, and their order, may be quite different, or they may vanish."]}, "run_times": {"this_property": ["Our DFT code, r²SCAN single point with density of states, 2 runs (28 atoms, 75 k-points, 486-point k-mesh for the density of states, spin-polarised): 5.0 to 5.7 min each on 16 vCPUs (Intel Xeon).", "Of these, the runs added for the analysis of the shells (methods run: r²SCAN) used 91 vCPU-minutes.", "Of these, the runs added for the analysis of the band edges (methods run: r²SCAN) used 80 vCPU-minutes.", "A calculation may also rest on runs that weren't added for it."]}}